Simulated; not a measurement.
{"material": "amorphous SiO₂/largely crystalline HfO₂ with an oxide layer of 50% Na and 50% Nb", "family": "dipole layers between amorphous silica and largely crystalline hafnia", "design": {"dopant": "Na", "codopant": "Nb", "share": 50}, "added_cations_1e14_per_cm2": {"Na": 3.63, "Nb": 3.63}, "method": "Learned potentials made this structure. NEP89 quenched the two films, and PET-MAD relaxed them, and then, with every mass set to 25 u, melted the middle of the stack at 5000 K, held it at 3200 K for 4.5 ps, cooled it to 1400 K in 9 ps and then to 100 K, and relaxed it. r²SCAN at 500 eV (PAW, Γ point, dipole correction) then relaxed it for up to 12 steps, towards 0.12 eV/Å. Atoms tagged 0 stayed where the potentials put them, and those tagged 2 moved as one body. The undoped stacks' and crystalline oxides' values were calculated beforehand in the DFT code, with the same PAW files. A threshold shift is the vacuum step of a blank, which is the same stack with a layer of HfO₂, less this stack's.", "check_against_measurements": "This method missed its check: for six elements, differences between mean shifts were 0.32 V off, where 0.25 was allowed and predicting no change gives 0.44. That supports a large change's direction, and not its size. The other quantities are unchecked. No measured shift was compared for Na. No measured shift was compared for Nb.", "limits": "There is no silicon channel, gate metal or fixed charge, and the layer was put at the interface by hand. The potentials have no explicit long-range electrostatics. PET-MAD's energies favour large dipoles more than r²SCAN's do, so it probably exaggerates differences between layers. The slab's free faces can set its gap. The melt's height is fixed by an assumed volume for each oxide, which the added thickness mostly repeats.", "note": "This is one small glass. Its step scatters from glass to glass by 0.6 to 1.2 V, depending on the layer, so only the mean of many is a prediction. A state's shares are as the DFT code divides it among the atoms, and another division would give other shares.", "zero_of_the_shifts": "The blank only adds HfO₂ to HfO₂, which should shift nothing, yet its vacuum step lies 0.26 ± 0.05 V from that of the stack with no layer, for an unknown cause. So the zero of these shifts is unsure by about that much, and those from the blank were mostly more negative than the measured ones.", "threshold_shift_of_all_cells_V": {"mean": -1.181, "standard_error": 0.086, "cells": 126, "mean_from_the_stack_with_no_layer": -0.92}, "r2SCAN": {"vacuum_step_hafnia_less_silica_eV": -0.684, "slab_gap_eV": 2.774, "highest_filled_state_shares": {"O": 0.94, "Si": 0.05, "Hf": 0.0, "Na": 0.01, "Nb": 0.0}, "lowest_empty_state_shares": {"O": 0.31, "Si": 0.01, "Hf": 0.05, "Na": 0.01, "Nb": 0.62}, "threshold_shift_V": -0.961, "largest_force_left_eV_per_angstrom": 0.163, "dopants": {"Na": {"effective_coordination_number": 4.79, "oxygen_bond_angstrom": 2.417, "share_of_its_oxygens_on_Si": 0.44, "share_of_its_oxygens_on_Hf": 0.5}, "Nb": {"effective_coordination_number": 4.32, "oxygen_bond_angstrom": 1.906, "share_of_its_oxygens_on_Si": 0.21, "share_of_its_oxygens_on_Hf": 0.74}}, "Si_O_Si_bridges": 41, "oxygens_on_one_Si": 15, "O_O_bonds": 0}, "structure_from_the_learned_potentials": {"cell_angstrom": [10.5, 10.5, 29.0], "elements": "O O O O O O Si Si Si O O O Si O Si Si Si Si O O O O O Si O O O Si O O Si O O O Si O O O Si O O Si O O O O O Si Si O Si O O O O O Si O O Si O Si O Si Si Si O O Si O O O O Hf Hf O Hf Hf O O Hf O O O Hf O O O O O O O Hf O Hf O O O O O Hf Hf O O O Hf Hf Hf O Hf O Hf O O O Hf O Hf O O O O O Hf O O O O O Hf O O Hf O Hf O O O Hf O O Hf Hf O Na O O O O O O O Na Na Nb Na O Nb O O Nb O Nb O", "tags": "11001100000011010001100001110101101101101100000100001011100001010101011112222112122221212122212121222122211211112112121221211112221211111111221211111111111111111111", "positions_angstrom": [[8.81, 4.415, 12.124], [3.292, 5.529, 10.842], [2.245, 6.961, 6.129], [9.739, 0.756, 5.342], [0.51, 1.234, 11.146], [7.124, 10.003, 10.279], [4.377, 3.445, 6.91], [8.325, 4.834, 6.69], [2.793, 5.748, 7.057], [3.972, 4.904, 6.278], [1.731, 2.239, 8.98], [9.006, 8.667, 5.67], [5.391, 9.303, 13.847], [4.174, 9.312, 12.832], [6.05, 4.673, 8.918], [5.381, 2.768, 15.229], [5.438, 9.182, 6.746], [8.047, 7.608, 6.467], [8.058, 1.578, 7.113], [2.214, 3.243, 11.429], [3.94, 8.006, 10.545], [2.16, 9.079, 7.879], [0.265, 2.458, 6.919], [9.608, 6.411, 8.701], [4.755, 3.789, 8.47], [6.851, 4.171, 10.268], [0.84, 5.486, 11.923], [0.628, 10.136, 11.353], [3.973, 8.956, 6.071], [6.752, 5.972, 12.442], [6.451, 1.424, 6.991], [6.749, 3.395, 12.93], [2.929, 4.918, 13.407], [10.213, 9.863, 7.549], [10.03, 4.891, 11.161], [10.454, 3.653, 10.235], [1.187, 9.284, 5.472], [5.547, 6.14, 9.497], [0.634, 2.598, 15.244], [9.506, 5.06, 7.803], [9.364, 6.089, 10.262], [2.361, 4.777, 11.923], [5.422, 9.258, 8.39], [1.712, 4.614, 7.529], [3.032, 2.526, 6.796], [6.487, 8.022, 6.34], [5.645, 2.652, 6.278], [3.997, 6.573, 9.831], [9.346, 2.083, 6.253], [3.34, 6.514, 8.37], [2.411, 8.58, 6.344], [6.914, 4.845, 7.537], [8.141, 10.245, 15.312], [8.411, 7.38, 8.076], [0.26, 9.388, 9.976], [8.38, 5.097, 14.874], [1.131, 2.536, 10.453], [0.404, 7.352, 8.473], [8.251, 6.157, 5.754], [1.647, 2.975, 7.551], [6.047, 0.08, 6.187], [3.721, 9.442, 11.285], [5.942, 1.275, 8.524], [7.121, 4.506, 11.852], [10.173, 9.781, 5.928], [5.854, 10.438, 9.49], [8.738, 3.546, 5.769], [4.483, 0.074, 10.442], [0.667, 8.96, 8.493], [3.894, 2.386, 14.648], [2.172, 9.76, 11.553], [1.435, 1.201, 15.231], [2.41, 9.179, 16.098], [2.159, 4.432, 22.126], [9.156, 4.425, 22.132], [0.407, 0.29, 21.834], [0.412, 7.015, 23.227], [7.178, 8.361, 19.442], [7.173, 9.339, 17.72], [7.41, 5.541, 21.847], [0.832, 0.592, 18.932], [7.41, 0.292, 21.841], [5.661, 5.871, 23.658], [0.391, 3.012, 21.643], [3.908, 1.762, 23.227], [8.522, 7.854, 13.788], [2.157, 0.622, 23.644], [0.494, 2.63, 18.937], [5.656, 3.06, 23.611], [2.339, 10.119, 20.028], [2.167, 8.315, 23.59], [3.926, 8.264, 21.638], [0.403, 1.763, 23.226], [5.013, 2.074, 16.731], [3.917, 7.017, 23.226], [7.534, 4.24, 17.739], [9.163, 8.312, 23.604], [10.064, 4.461, 17.6], [2.163, 5.875, 23.65], [2.15, 3.062, 23.593], [5.662, 9.677, 22.122], [10.425, 7.733, 19.628], [9.159, 0.617, 23.652], [3.911, 0.292, 21.832], [5.667, 8.313, 23.602], [9.073, 2.65, 17.841], [8.513, 3.152, 14.05], [5.662, 4.426, 22.134], [2.379, 4.701, 20.023], [5.75, 3.363, 18.301], [10.368, 7.153, 16.334], [3.264, 4.569, 15.297], [5.653, 0.617, 23.649], [5.638, 7.788, 14.377], [2.448, 0.973, 17.855], [7.406, 1.763, 23.234], [5.627, 9.725, 20.006], [9.158, 9.676, 22.124], [0.984, 6.321, 18.598], [9.165, 5.87, 23.656], [3.916, 3.013, 21.645], [6.893, 2.163, 15.15], [3.914, 5.539, 21.842], [6.575, 0.41, 16.681], [9.576, 2.47, 15.899], [4.665, 10.206, 17.565], [3.251, 7.38, 18.207], [9.149, 3.06, 23.609], [7.404, 3.01, 21.648], [2.16, 9.681, 22.118], [9.123, 9.263, 20.032], [0.408, 5.538, 21.841], [4.089, 5.899, 19.471], [5.494, 4.481, 19.924], [1.503, 4.31, 18.289], [8.718, 6.966, 18.824], [0.706, 8.959, 18.305], [3.792, 4.585, 17.815], [3.205, 0.597, 16.014], [5.736, 7.051, 19.178], [0.406, 8.262, 21.641], [7.414, 7.017, 23.233], [8.816, 5.924, 17.001], [7.416, 8.261, 21.643], [0.314, 7.245, 13.857], [6.697, 9.802, 13.014], [5.094, 10.291, 15.118], [4.685, 1.874, 19.368], [5.285, 4.392, 15.393], [9.66, 0.713, 17.947], [7.255, 6.924, 16.202], [7.18, 1.772, 18.08], [5.198, 7.856, 16.889], [7.124, 7.832, 10.125], [7.268, 6.67, 14.304], [9.363, 9.247, 16.868], [8.733, 1.347, 13.12], [4.114, 0.184, 19.313], [10.203, 9.589, 12.576], [1.659, 3.581, 16.169], [1.796, 7.639, 17.02], [2.479, 6.311, 15.83], [8.479, 10.101, 13.499], [0.122, 3.292, 13.889]]}, "structure_after_r2SCAN": {"cell_angstrom": [10.5, 10.5, 29.0], "elements": "O O O O O O Si Si Si O O O Si O Si Si Si Si O O O O O Si O O O Si O O Si O O O Si O O O Si O O Si O O O O O Si Si O Si O O O O O Si O O Si O Si O Si Si Si O O Si O O O O Hf Hf O Hf Hf O O Hf O O O Hf O O O O O O O Hf O Hf O O O O O Hf Hf O O O Hf Hf Hf O Hf O Hf O O O Hf O Hf O O O O O Hf O O O O O Hf O O Hf O Hf O O O Hf O O Hf Hf O Na O O O O O O O Na Na Nb Na O Nb O O Nb O Nb O", "tags": "11001100000011010001100001110101101101101100000100001011100001010101011112222112122221212122212121222122211211112112121221211112221211111111221211111111111111111111", "positions_angstrom": [[8.817, 4.285, 12.013], [3.285, 5.598, 10.804], [2.245, 6.961, 6.129], [9.739, 0.756, 5.342], [0.614, 1.268, 11.153], [7.348, 9.959, 10.076], [4.377, 3.445, 6.91], [8.325, 4.834, 6.69], [2.793, 5.748, 7.057], [3.972, 4.904, 6.278], [1.731, 2.239, 8.98], [9.006, 8.667, 5.67], [5.626, 9.254, 13.71], [4.299, 9.215, 12.827], [6.05, 4.673, 8.918], [5.955, 3.013, 14.634], [5.438, 9.182, 6.746], [8.047, 7.608, 6.467], [8.058, 1.578, 7.113], [2.313, 3.292, 11.374], [4.042, 8.037, 10.498], [2.16, 9.079, 7.879], [0.265, 2.458, 6.919], [9.608, 6.411, 8.701], [4.755, 3.789, 8.47], [6.799, 4.089, 10.275], [0.853, 5.489, 11.906], [0.809, 10.183, 11.315], [3.973, 8.956, 6.071], [6.812, 5.9, 12.374], [6.451, 1.424, 6.991], [6.734, 3.336, 12.996], [3.068, 5.002, 13.332], [10.213, 9.863, 7.549], [10.058, 4.884, 11.127], [10.52, 3.673, 10.198], [1.187, 9.284, 5.472], [5.581, 6.139, 9.492], [1.124, 2.631, 14.927], [9.506, 5.06, 7.803], [9.362, 6.084, 10.263], [2.407, 4.817, 11.904], [5.422, 9.258, 8.39], [1.712, 4.614, 7.529], [3.032, 2.526, 6.796], [6.487, 8.022, 6.34], [5.645, 2.652, 6.278], [4.036, 6.6, 9.805], [9.346, 2.083, 6.253], [3.34, 6.514, 8.37], [2.411, 8.58, 6.344], [6.914, 4.845, 7.537], [8.435, 10.305, 14.997], [8.411, 7.38, 8.076], [0.358, 9.415, 9.98], [8.728, 5.092, 14.623], [1.202, 2.575, 10.455], [0.404, 7.352, 8.473], [8.251, 6.157, 5.754], [1.647, 2.975, 7.551], [6.047, 0.08, 6.187], [3.886, 9.448, 11.284], [5.942, 1.275, 8.524], [7.112, 4.418, 11.847], [10.173, 9.781, 5.928], [5.995, 10.409, 9.449], [8.738, 3.546, 5.769], [4.744, 0.065, 10.531], [0.667, 8.96, 8.493], [4.395, 2.595, 14.275], [2.355, 9.859, 11.476], [1.945, 1.259, 14.856], [2.946, 9.332, 15.84], [2.655, 4.626, 21.797], [9.652, 4.62, 21.803], [0.903, 0.485, 21.506], [0.909, 7.21, 22.898], [7.654, 8.536, 19.135], [7.625, 9.478, 17.405], [7.906, 5.735, 21.518], [1.299, 0.772, 18.637], [7.906, 0.486, 21.512], [6.158, 6.066, 23.33], [0.888, 3.206, 21.314], [4.405, 1.957, 22.898], [8.644, 7.808, 13.552], [2.653, 0.817, 23.315], [0.932, 2.817, 18.643], [6.152, 3.254, 23.283], [2.816, 10.299, 19.714], [2.664, 8.51, 23.262], [4.422, 8.459, 21.31], [0.9, 1.958, 22.897], [5.449, 2.258, 16.335], [4.413, 7.212, 22.898], [8.053, 4.37, 17.512], [9.659, 8.507, 23.275], [10.554, 4.566, 17.145], [2.659, 6.07, 23.321], [2.647, 3.256, 23.264], [6.159, 9.871, 21.794], [10.904, 7.912, 19.335], [9.655, 0.812, 23.323], [4.408, 0.486, 21.504], [6.163, 8.508, 23.273], [9.548, 2.794, 17.564], [8.972, 3.149, 13.902], [6.158, 4.621, 21.806], [2.837, 4.897, 19.693], [6.226, 3.492, 17.91], [10.755, 7.371, 16.046], [3.748, 4.681, 15.157], [6.15, 0.811, 23.321], [5.873, 7.789, 14.351], [2.898, 1.171, 17.55], [7.902, 1.958, 22.905], [6.127, 9.937, 19.689], [9.654, 9.871, 21.796], [1.35, 6.455, 18.281], [9.662, 6.064, 23.327], [4.413, 3.207, 21.317], [7.421, 2.292, 15.023], [4.41, 5.734, 21.513], [6.975, 0.584, 16.418], [10.084, 2.491, 15.615], [5.122, 10.397, 17.288], [3.67, 7.527, 17.951], [9.646, 3.255, 23.281], [7.901, 3.204, 21.32], [2.657, 9.875, 21.79], [9.614, 9.448, 19.709], [0.905, 5.732, 21.512], [4.559, 6.045, 19.171], [5.95, 4.634, 19.538], [1.949, 4.487, 17.962], [9.176, 7.116, 18.59], [1.19, 9.132, 18.014], [4.171, 4.74, 17.432], [3.732, 0.847, 15.716], [6.185, 7.246, 18.935], [0.903, 8.457, 21.312], [7.911, 7.211, 22.905], [9.316, 6.094, 16.809], [7.912, 8.456, 21.315], [0.46, 7.277, 13.701], [6.864, 9.646, 12.735], [5.502, 10.42, 14.845], [5.121, 2.077, 19.025], [5.806, 4.616, 15.082], [10.134, 0.861, 17.65], [7.634, 6.927, 16.072], [7.631, 1.912, 17.806], [5.63, 8.063, 16.722], [7.182, 7.784, 10.382], [7.482, 6.607, 14.22], [9.826, 9.454, 16.536], [8.814, 1.387, 12.811], [4.586, 0.378, 19.04], [10.422, 9.594, 12.538], [2.128, 3.607, 15.857], [2.264, 7.836, 16.718], [2.841, 6.392, 15.642], [8.633, 10.126, 13.2], [0.509, 3.263, 13.57]]}, "run_times": ["melt and quench of 2 cells with the learned potential PET-MAD, 64 runs (164 atoms): 2,143 to 8,063 s each on 4 vCPUs (AMD EPYC, Intel Xeon).", "r²SCAN relaxation, 127 runs (164 atoms): 98 to 1,112 s each on 16 vCPUs (AMD EPYC, Intel Xeon).", "HSE06 single point, 3 runs (164 atoms): 463 to 929 s each on 16 vCPUs (AMD EPYC, Intel Xeon)."]}